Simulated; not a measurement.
{"formula": "BaSr2MgSi2O8", "space_group": "P-3m1", "property": "vacancy", "of": {"defect": "O vacancy", "site": ["O", "2d", "1/3", "2/3", 0.9988], "charge": 0}, "method": {"name": "r²SCAN supercell, relaxed in a fixed cell", "program": "dft", "known_error": "In 25 pure metals the vacancy's energy was 0.3 eV from the measured one on average and up to 1.1 eV off, and O's in twelve oxides 0.8 eV and up to 1.9; no alloy or metallic compound was checked, and of magnetic compounds only two oxides, whose O vacancies were 0.3 and 0.9 eV too high."}, "notes": ["It is in a supercell of 112 atoms that repeats every 11.0 Å.", "In the compound the chemical potential of O is at most its element's, and wherever it is lower, the vacancy costs less by as much.", "Only the neutral defect was calculated, though in a crystal with a gap a charged one may cost less.", "An element's sites are numbered in the order in which the structure lists them.", "The remaining notes are on the crystal's structure and ground state.", "The gap in r²SCAN is typically 20 to 30% too narrow, by our tests."], "values": {"formation_energy_with_its_atom_put_in_its_element_eV": 5.94, "the_same_with_no_atom_moved_eV": 6.16, "element_as": "O₂ molecules", "change_of_net_moment_muB": 0.0}, "structure": {"cell": {"a": 5.495, "c": 7.02}, "sites": [["Ba", "1a", 0, 0, 0], ["Sr", "2d", "1/3", "2/3", 0.3381], ["Mg", "1b", 0, 0, 0.5], ["Si", "2d", "1/3", "2/3", 0.7706], ["O", "2d", "1/3", "2/3", 0.9988], ["O", "6i", 0.1751, 0.8249, 0.6771]], "relaxed_in": "r²SCAN", "starting_structure": "a calculated one from the Materials Project"}, "ground_state": {"method": "r²SCAN", "program": "dft", "energy_above_hull_meV_per_atom": 0, "magnetic_order": "none"}, "notes_on_the_results": {"notes": ["Of the sites that DFT relaxed, the cheapest is O1.", "Relaxing moves the nearest atom, Si, by 0.14 Å inwards.", "The crystal's gap in r²SCAN is 5.76 eV, and the vacancy leaves 2.0 electrons in it, about 2.0 eV above the valence band.", "A learned potential (PET-OMat) gave DFT its first guesses, and found no other low minimum by pushing the atoms around this vacancy. Also relaxed: O2, 0.51 eV higher (its largest move is Si's 0.15 Å and its highest filled level lies about 2.0 eV above the valence band)."]}, "run_times": {"this_property": ["The learned potential PET-OMat, relaxations of a supercell with a vacancy (111 atoms, 2 defect positions): 2.5 min on 16 vCPUs (AMD EPYC).", "r²SCAN relaxation in a fixed cell, 3 runs (9 k-points): from 52 s (112 atoms, 5 steps) to 68 s (111 atoms, 7 steps) on 16 vCPUs (AMD EPYC), summing to 3.1 min.", "r²SCAN single point, 7 runs (111 atoms): from 32 s (9 k-points) to 73 s (9 k-points, spin-polarised) on 16 vCPUs (AMD EPYC), summing to 6.0 min.", "r²SCAN single point, 2 runs (14 atoms): 6 s (72 k-points) and 13 s (144 k-points) on 4 vCPUs (AMD EPYC).", "Together these used 3.1 vCPU-hours.", "Its runs, timed or not, include those on the perfect crystal, but not any shared ones behind its element's energy."]}}